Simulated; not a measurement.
{"formula": "LiYb(CN2)2", "space_group": "Pbcn", "property": "orbital make-up of the electronic states", "method": {"name": "r²SCAN, with Löwdin's projections of the states", "program": "our DFT code", "known_error": "In our tests on 61 crystals, our DFT code and VASP agreed within 0.05 eV on a centre and 1 point on a share nine times in ten, but another choice of orbitals often changes a share by 10 to 60% of itself, and typically moves a centre by 0.1 eV, or by 0.3 for an early metal's d and 0.7 for a metal's p."}, "notes": ["Our DFT code projects the states on free atoms' orbitals, made orthogonal by Löwdin's method, and our own script averages over energy, so counts and shares are approximate.", "A shell's centre is the mean energy of the middle 80% of its filled states, over all its element's atoms, and its marks are the means around their 10% and 90% points. Its count includes its share of the bonds, so a formally empty shell has one too.", "What a shell has below the lowest energy that is counted, as in the 2s bands of N, O and F, is left out, so its count can be short.", "Energies are from the valence-band top, and states are counted down to −12 eV. A shell may have gaps between its marks, so its centre is a mean and needn't be a level. Weight in a distant band can pull a mark far out, and the centre too.", "The shares of the highest filled and the lowest empty state are means over any states that are degenerate with them. Those within 0.3 eV can differ, since a flatter band nearby can outweigh that state.", "The rest of the states lies in shells that aren't named, such as most elements' outer s, or in no orbital, as between the atoms. Most metals' empty p shells aren't projected on, so their neighbours' counts and shares take in part of that weight.", "The d shell of Yb is wide enough to take in part of the neighbours' states, so its weight in the filled states can be too high.", "These states are calculated without spin–orbit coupling, which would split Yb 4f.", "The remaining notes are on the crystal's structure and ground state.", "r²SCAN binds trivalent Yb too weakly, by about 0.6 eV for each Yb atom beyond its usual error, and divalent YbCl₂ by 0.4, in our tests against measurement. It also puts Yb's filled 4f levels too high, which narrows the gap of a compound of divalent Yb or closes it.", "Beside the open 4f shell of trivalent Ce, Eu or Yb, the gap in r²SCAN usually opens at the 4f levels, and was 4 to 8 times too narrow in our tests on five oxides.", "r²SCAN can choose the wrong magnetic order, or give one to a crystal that really has none."], "caution": "The crystal's structure or ground state is in some doubt; see the notes after the results.", "structure": {"cell": {"a": 9.807, "b": 6.863, "c": 5.988}, "sites": [["Li", "4c", 0, 0.108, 0.25], ["Yb", "4c", 0, 0.6376, 0.25], ["C", "8d", 0.2478, 0.1142, 0.5792], ["N", "8d", 0.1241, 0.1205, 0.5845], ["N", "8d", 0.1265, 0.3929, 0.0739]], "relaxed_in": "r²SCAN", "starting_structure": "a calculated one from the Materials Project"}, "values": {"filled_shells": {"Yb 5d": {"electrons_per_atom": 1.3, "centre_eV": -4.52, "lower_mark_eV": -6.7, "upper_mark_eV": -1.2}, "Yb 4f": {"electrons_per_atom": 13.1, "centre_eV": -1.69, "lower_mark_eV": -2.5, "upper_mark_eV": -0.8}, "C 2p": {"electrons_per_atom": 1.9, "centre_eV": -5.0, "lower_mark_eV": -5.8, "upper_mark_eV": -4.2}, "N 2p": {"electrons_per_atom": 4.0, "centre_eV": -3.52, "lower_mark_eV": -6.3, "upper_mark_eV": -0.7}}, "shares_within_0.3_eV_of_the_valence_band_top_percent": {"N 2p": 73, "Yb 4f": 24, "Yb 5d": 1, "the rest": 2}, "shares_within_0.3_eV_of_the_conduction_band_bottom_percent": {"Yb 4f": 82, "N 2p": 16, "C 2p": 1, "Yb 5d": 1, "the rest": 1}, "shares_of_the_highest_filled_state_percent": {"N 2p": 63, "Yb 4f": 35, "the rest": 1}, "shares_of_the_lowest_empty_state_percent": {"Yb 4f": 95, "N 2p": 3, "C 2p": 1, "the rest": 1}, "other_spins_edge_below_the_valence_band_top_eV": 0.06, "other_spins_edge_above_the_conduction_band_bottom_eV": 3.8, "top_and_bottom_have_opposite_spins": false}, "ground_state": {"method": "r²SCAN", "program": "our DFT code", "energy_above_hull_meV_per_atom": 0, "magnetic_order": "ferromagnetic", "kind_of_order_is_decided_in_this_method": false}, "notes_on_the_results": {"notes": ["The remaining notes are on the crystal's structure and ground state.", "Learned potentials relaxed some other structures of this formula and put them higher, and DFT didn't calculate them, so one may still be lower.", "The magnetic order is undecided, since the lowest states are too close to rank with confidence.", "The gap depends on the order: in r²SCAN and on the same k-points, another state, with opposed spins and no net moment, has a gap that is 0.09 eV wider.", "A distortion to a lower symmetry shifts atoms by up to 0.07 Å, which is averaged out in the structure that is given."]}, "run_times": {"this_property": ["Our DFT code, r²SCAN single point with density of states (64 atoms, 45 k-points, 288-point k-mesh for the density of states, spin-polarised): 21 min on 32 vCPUs (AMD EPYC)."]}}